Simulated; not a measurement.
{"formula": "FrYZnSe3", "space_group": "Cmcm", "property": "electric field gradients and quadrupole couplings", "method": {"name": "r²SCAN+rVV10", "program": "dft", "known_error": "In our tests on 74 crystals, 83 quadrupole couplings of various elements lay typically 10% from the measured ones, and within 25% four times in five, though small ones can be far off."}, "notes": ["The gradients are for atoms at rest. Vzz is the tensor's principal value of largest size. A coupling is the size of eQVzz/h, for the isotope's tabulated quadrupole moment Q (Stone, IAEA, INDC(NDS)-0833, 2021). A site's number counts its element's sites in the structure's order.", "We haven't compared a gradient at Fr with measurement, so the known error doesn't cover it.", "The values leave out spin–orbit coupling.", "The remaining notes are on the crystal's structure and ground state.", "Nearly all the compounds of Fr from which the hull is built are copies of like elements' compounds, so a missing competing phase is likelier than usual.", "The gap in r²SCAN+rVV10 is typically 20 to 30% too narrow, by our tests.", "With spin–orbit coupling a gap in r²SCAN+rVV10 is usually too narrow, so it needn't be nearer the real one than the gap without."], "values": {"sites": {"Fr": {"Vzz_1e21_V_per_m2": 14.9, "asymmetry": 0.52}, "Y": {"Vzz_1e21_V_per_m2": 3.0, "asymmetry": 0.24}, "Zn": {"Vzz_1e21_V_per_m2": -3.84, "asymmetry": 0.17, "Vzz_axis": "along c", "isotope": "67Zn", "quadrupole_coupling_size_MHz": 11.3, "highest_NQR_line_MHz": 3.38}, "Se1": {"Vzz_1e21_V_per_m2": 11.3, "asymmetry": 0.61}, "Se2": {"Vzz_1e21_V_per_m2": 15.3, "asymmetry": 0.02}}}, "structure": {"cell": {"a": 4.136, "b": 16.122, "c": 10.926}, "sites": [["Fr", "4c", 0, 0.2593, 0.25], ["Y", "4a", 0, 0, 0], ["Zn", "4c", 0, 0.5407, 0.25], ["Se", "4c", 0, 0.948, 0.25], ["Se", "8f", 0, 0.3833, 0.5582]], "relaxed_in": "r²SCAN+rVV10", "starting_structure": "a guess, made by putting other elements into another crystal's structure, with its cell estimated from like compounds, by learned potentials and a fit to DFT's volumes"}, "ground_state": {"method": "r²SCAN+rVV10", "program": "dft", "energy_above_hull_meV_per_atom": 0, "magnetic_order": "none"}, "run_times": {"this_property": ["r²SCAN+rVV10 single point with electric field gradients (12 atoms, 120 k-points): 77 s on 4 vCPUs (Intel Xeon)."]}}